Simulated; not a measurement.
{"formula": "Cs2KZrF6", "space_group": "R-3", "property": "magnetic ground state among collinear orders", "method": {"name": "r²SCAN", "program": "dft", "known_error": "On insulators without a U in our tests, it told rightly whether a magnet has a net moment or is an antiferromagnet in 124 of 135, missed measured ordered moments by 0.4 μB on average, and gave an order to 9 of 22 that really have none. Its competing phases and elements may have used any of our builds. Put on one zero, their energies agreed within 0.13 meV per atom in nine of ten, but about one magnetic run in fifty ended in another state."}, "notes": ["The moments are spins alone, and a site's is that within a sphere whose radius is about 0.4 of its atom's shortest bond."], "caution": "Some of these results are doubtful; see the notes after them.", "values": {"magnetic_order": "antiferromagnetic", "kind_of_order_is_decided_in_this_method": true, "net_moment_μB_per_formula_unit": 0.0, "site_moments_μB": {"Zr": [0.37, -0.37]}, "list_of_orders": [{"order": "the ground state's order (spins opposed in all of the Zr–Zr pairs at 6.45 Å)", "energy_meV_per_magnetic_atom": -1.7}, {"order": "spins opposed in 2/3 of the Zr–Zr pairs at 6.45 Å", "energy_meV_per_magnetic_atom": -1.2}, {"order": "spins opposed in 1/3 of the Zr–Zr pairs at 6.45 Å", "energy_meV_per_magnetic_atom": -0.7}, {"order": "parallel spins", "energy_meV_per_magnetic_atom": 0}]}, "structure": {"cell": {"a": 6.752, "c": 15.418}, "sites": [["Cs", "6c", 0, 0, 0.2515], ["K", "3a", 0, 0, 0], ["Zr", "3b", 0, 0, 0.5], ["F", "18f", 0.0219, 0.4721, 0.2346]], "relaxed_in": "r²SCAN", "starting_structure": "a calculated one from the Alexandria database"}, "ground_state": {"method": "r²SCAN", "program": "dft", "energy_above_hull_meV_per_atom": 42}, "notes_on_the_results": {"notes": ["By their coarse meshes of k-points, the list's energies can be several meV off.", "Spins are opposed in all of the Zr–Zr pairs at 6.45 Å and in none at 6.75 Å. The spins form alternating (001) layers, 5.1 Å apart. With its spins parallel, the net moment is 1.00 μB per formula unit, which counts the spin outside the spheres too.", "This is the lowest state found from five collinear starts. The list's distances and energies, per Zr, are from rougher runs with fewer k-points, on the structure relaxed from parallel spins. With the full k-points, and relaxed only where that promised a gain, this state lies 1.7 meV per Zr below parallel spins. Relaxing this order promised next to no gain, so its structure is the one to which the parallel start relaxed. The list leaves out the state without moments, which lies at +490.", "Without a U, the gap in r²SCAN of a compound with moments on an open d shell can be several times too narrow."]}}